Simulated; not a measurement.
{"title": "an adsorbed Ru atom taking Br from the terrace, and leaving as RuBr, on RuAl(110) with 1 Br on the cell's terrace", "sort": "a metal adatom's uptake of a ligand, and its desorption", "process": "chemical etching, by neutral molecules or atoms in a vacuum, with no ions, light or solvent", "equation": "*Ru + *Br → RuBr(g)", "notation": "A star marks an atom or group that is bound to the metal, and (g) one molecule in the gas. The adatom is written with every ligand that touches it, whether or not that also touches the terrace.", "surface": "RuAl(110), with one Ru adatom as *Ru, and 1 further Br on the terrace in each cell (1.0 per nm²). A learned potential relaxed 240 arrangements, and DFT 3 of the lowest that have just those ligands on the adatom, a further Br near it and a whole terrace. The lowest that kept those ligands and the terrace in DFT began the search for paths. But the energies count from a form that r²SCAN+rVV10 puts about 0.07 eV lower. It came from a later check, which compared the minima that DFT had already met with any new ones that a learned potential proposed and DFT relaxed, with the further Br at any distance. Another may be lower still.", "series": [{"series": "A metal's adatom takes a ligand from the terrace and desorbs (the element that it takes: Br; the atoms of that element that it already has: 0; its other ligands, which are O atoms: 0; the atoms of that element on the cell's terrace: 1)", "what_changes": "the metal and its face", "here": "Ru on RuAl(110)"}, {"series": "A metal's adatom takes a ligand from the terrace and desorbs (the metal and its face: Ru on RuAl(110); the atoms of that element that it already has: 0; its other ligands, which are O atoms: 0; the atoms of that element on the cell's terrace: 1)", "what_changes": "the element that it takes", "here": "Br"}, {"series": "A metal's adatom takes a ligand from the terrace and desorbs (the metal and its face: Ru on RuAl(110); the element that it takes: Br; its other ligands, which are O atoms: 0; the atoms of that element on the cell's terrace: 1)", "what_changes": "the atoms of that element that it already has", "here": 0}], "method": {"slab": "The slab was cut from the bulk crystal, with 4 atomic layers. The lowest 2 are held at the bulk's places. For this record DFT relaxed all but the 32 held atoms of the slab's 66 (Al₃₂Ru₃₃Br), in a periodic cell of 11.91 by 10.31 Å at 125° (1.00 nm²) that is 22.5 Å high.", "dft": "Plane-wave PAW DFT, with a cutoff of 510 eV (around which the plane waves fade out), a 3×3 mesh of k-points centred on Γ, Gaussian smearing of 0.2 eV and a dipole correction. Each gas is one molecule in a box, at the same cutoff. Structures were converged on r²SCAN+rVV10's own forces, to 0.03 eV/Å unless a doubt says otherwise, by our optimiser, in which a learned potential only chooses the next point. Each energy is then a single point with a search for lower electronic states, magnetic ones included. The values in rev-vdW-DF2 and RPBE are such single points on r²SCAN+rVV10's structures, and not those methods' own minima or saddles. RPBE has no dispersion term, so can put a state that dispersion binds, as it does a large adsorbed molecule, far too high.", "search": "Paths were searched with the potential PET-MAD (PET-MAD-S 1.6, learned from r²SCAN without spin), with D3(BJ) added. From 2 choices of reacting atoms it relaxed 95 poses with the bonds half made, tried to climb from 1 of them to saddles, and drove the bonds from 10 other starts, and found 11 paths, repeats included. The choices were of these sorts: with Br pulled along the terrace; with Br pulled off the terrace. 3 of the lowest paths were then tried in DFT. Each saddle has a negative curvature in DFT, and was followed down on both sides. A lower path, or another reaction altogether, may exist. Beside those counts, a second search from 21 new starts, with another learned potential, offered DFT one further path. The path from those searches leaves out a move of over 1 Å on the terrace. So a learned potential tried 146 hops, turns and uptakes, in search of a whole route, with any minima that the terrace's symmetry or an exchange of like atoms relates taken as one. DFT sized 3 routes, by a few steps of relaxation at new minima, and across the proposed modes of new saddles. The record gives the best that DFT then followed, with each saddle converged and followed down on both sides. Not every saddle's vibrations were calculated, and at those without, only a few directions were tested for a second negative curvature.", "zero_point_terms": "They are harmonic, from the vibrations of 8 atoms at and around the reacting bonds, with all the others held.", "warnings": "The optimiser's points go through the program's interface for dynamics, which can warn of a trajectory's energy whenever the search jumps to an unrelated structure. A real change of electronic state at a given structure shows against its single point, and is then listed as a doubt."}, "known_errors": ["This sort of step hasn't been checked against measurements. In a related check of 14 measured bonds of H, O, Cl and I atoms to metals, r²SCAN+rVV10 overbound by a mean 12% (28% in the four with a halogen), where RPBE erred by 5%.", "In 25 such steps whose site and path were searched again, from other seeds and harder, the barrier moved by a mean 0.09 eV (16%). It fell by 0.1 to 0.2 eV in four, and rose by 0.1 to 0.5 eV in six. ", "Energies are electronic ones, extrapolated to no smearing, with no zero-point, thermal or entropy terms and no spin–orbit coupling. They hold for this slab and coverage, and the slab's size wasn't varied for this case.", "The adatom stands for one that a step edge, an ion or earlier etching has supplied, and the cost of making it isn't included. Real metals often etch through a thicker reacted layer, or as dimers and trimers, which weren't calculated."], "doubts": ["The leaving molecule has an open shell, for which semilocal DFT without spin–orbit coupling is less sure. That bears only on the energies to the gas.", "Some of these results are doubtful; see the notes after them."], "reacting_bonds": {"mechanism_searched": "The adatom binds one more Br, which may also stay bound to the terrace. The path ends at the adsorbed RuBr, if that has a minimum, and the desorption is then given only as an energy.", "bonds_to_form": ["Ru65–Br66"], "bonds_free_to_break_or_stay": ["Ru49–Br66", "Ru51–Br66", "Al64–Br66"]}, "outcome": "Three saddles were found on the path. The step's largest rise is from the surface before the step to the products apart. The barrier's saddle is that of the approach across the terrace, with the new bond's atoms still 4.9 Å apart. The new bond forms over another saddle than the barrier's, which r²SCAN+rVV10 puts at +0.38 eV from the surface before the step. At the path's end the new ligand is on 2 terrace atoms.", "values": [{"quantity": "barrier", "definition": "The energy of saddle 2 less that of the surface before the step. It's the path's largest rise from a minimum to a later saddle.", "eV": {"r²SCAN+rVV10": 0.45, "rev-vdW-DF2": 0.47, "RPBE": 0.41}, "agreement": "The slab's 2 methods with dispersion span 0.02 eV, or 4% of r²SCAN+rVV10's value.", "zero_point_term_to_add_eV": {"r²SCAN+rVV10": -0.01}}, {"quantity": "reverse barrier", "definition": "The energy of saddle 3 less that of the path's end. It's the largest such rise on the way back from the path's end, from a minimum that has the new bond, and before any clearly lower one that lacks it.", "eV": {"r²SCAN+rVV10": 0.17, "rev-vdW-DF2": 0.23, "RPBE": 0.23}, "agreement": "The slab's 2 methods with dispersion span 0.06 eV, or 35% of r²SCAN+rVV10's value."}, {"quantity": "largest rise", "definition": "Each method's own largest rise from one state to a later one, between the reactants and the products, among the states that it calculated. In r²SCAN+rVV10 it's from the surface before the step to the products apart.", "eV": {"r²SCAN+rVV10": 5.4, "rev-vdW-DF2": 5.71, "RPBE": 4.36}, "agreement": "The slab's 2 methods with dispersion span 0.31 eV, or 6% of r²SCAN+rVV10's value.", "zero_point_term_to_add_eV": {"r²SCAN+rVV10": -0.03}}, {"quantity": "reaction energy", "definition": "The energy of the products apart less that of the surface before the step. It's negative where the step releases energy. The surface after was relaxed from an earlier path's end, and may not be in its lowest form.", "eV": {"r²SCAN+rVV10": 5.4, "rev-vdW-DF2": 5.71, "RPBE": 4.36}, "agreement": "The slab's 2 methods with dispersion agree on the sign, and span 0.31 eV, or 6% of r²SCAN+rVV10's value. RPBE, without dispersion, has the same sign as r²SCAN+rVV10.", "zero_point_term_to_add_eV": {"r²SCAN+rVV10": -0.03}}, {"quantity": "reaction energy before anything leaves", "definition": "The energy of the path's end less that of the surface before the step. The path's end may not be the adsorbed product's lowest form.", "eV": {"r²SCAN+rVV10": 0.2, "rev-vdW-DF2": 0.19, "RPBE": 0.14}, "agreement": "The slab's 2 methods with dispersion agree on the sign, and span 0.01 eV, or 5% of r²SCAN+rVV10's value. RPBE, without dispersion, has the same sign as r²SCAN+rVV10.", "zero_point_term_to_add_eV": {"r²SCAN+rVV10": 0.0}}, {"quantity": "desorption energy of what leaves", "definition": "The energy of the products apart less that of the path's end. It includes the surface's relaxation afterwards, and no barrier to it was searched for. The path's end may not be the adsorbed product's lowest form.", "eV": {"r²SCAN+rVV10": 5.19, "rev-vdW-DF2": 5.52, "RPBE": 4.22}, "agreement": "The slab's 2 methods with dispersion agree on the sign, and span 0.33 eV, or 6% of r²SCAN+rVV10's value. RPBE, without dispersion, has the same sign as r²SCAN+rVV10.", "zero_point_term_to_add_eV": {"r²SCAN+rVV10": -0.03}}, {"quantity": "reaction energy to the lowest adsorbed product found", "definition": "The energy of the lowest adsorbed product of a separate search, to which no path is given, less that of the surface before the step. In it the adatom is on 4 terrace atoms, and has Br at 2.36 Å (clear of the terrace).", "eV": {"r²SCAN+rVV10": 0.03, "rev-vdW-DF2": 0.0, "RPBE": -0.24}, "agreement": "The slab's 2 methods with dispersion span 0.03 eV."}, {"quantity": "desorption energy from the lowest adsorbed product found", "definition": "The energy of the products apart less that of this adsorbed product. No barrier to it was searched for.", "eV": {"r²SCAN+rVV10": 5.37, "rev-vdW-DF2": 5.7, "RPBE": 4.6}, "agreement": "The slab's 2 methods with dispersion agree on the sign, and span 0.33 eV, or 6% of r²SCAN+rVV10's value. RPBE, without dispersion, has the same sign as r²SCAN+rVV10."}], "rate_constants": {"about": "log₁₀ of rates in s⁻¹ over one saddle at one site, by harmonic transition-state theory. Each takes its method's energies, and r²SCAN+rVV10's quantum vibrations of the atoms that the zero-point terms cover, with those under 50 cm⁻¹ raised to that. The spread is that of the methods with dispersion. It isn't the whole error, since tunnelling, other paths, anharmonic motion and the other atoms' entropy are left out. None is given where a barrier is too low for the theory, or from a molecule that the method binds by under 3kT. They haven't been checked against measurements, and aren't rates of growth or etching.", "tables": [{"of": "From the surface before the step over saddle 2. The products lie above this saddle, so the whole step can be far slower.", "rates": [{"celsius": 25, "log10_per_second": {"r²SCAN+rVV10": 5.0, "rev-vdW-DF2": 4.6, "RPBE": 5.6}, "spread_in_decades": 0.4}, {"celsius": 250, "log10_per_second": {"r²SCAN+rVV10": 8.2, "rev-vdW-DF2": 8.0, "RPBE": 8.6}, "spread_in_decades": 0.2}, {"celsius": 600, "log10_per_second": {"r²SCAN+rVV10": 10.0, "rev-vdW-DF2": 9.8, "RPBE": 10.2}, "spread_in_decades": 0.2}]}]}, "notes": ["In rev-vdW-DF2 the atoms' moments differ much from r²SCAN+rVV10's in the surface before the step, the surface after the step, saddle 1, saddle 2, intermediate 2, saddle 3 and the path's end.", "In RPBE the atoms' moments differ much from r²SCAN+rVV10's in the surface before the step, the surface after the step, saddle 1, saddle 2, intermediate 2, saddle 3 and the path's end."], "states": {"about": "All of these are r²SCAN+rVV10's, unless a key names another method. An atom's number is its place in the cell, and a bonded neighbour is any atom within about 1.3 times the sum of the covalent radii, which at a saddle can be a mere contact. Energies count from the surface before the step, with any arriving gas far away. An imaginary wavenumber is from DFT's curvature along a direction that the optimiser's model gave, so its size is a lower limit. Atoms' moments are Hirshfeld's. Where a molecule has no bound empty level, its LUMO is a state of its box. A d band's centre is taken from 10 eV below the Fermi level to 5 eV above. The dipole is the whole cell's, and is positive where its positive end is on top.", "in_order": [{"state": "the surface before the step", "is": "a minimum", "energy_eV": 0.0, "lengths_Å": {"Ru65–Br66": 5.98, "Ru49–Br66": 4.82, "Ru51–Br66": 5.07, "Al64–Br66": 4.17}, "bonded_neighbours_Å": {"Ru49": "Al64 2.50, Al57 2.56, Al63 2.56, Al47 2.56, Al62 2.56, Al41 2.60, Ru55 2.88, Ru36 2.96, Ru33 2.97, Ru51 3.07", "Ru51": "Al57 2.50, Al64 2.55, Al58 2.56, Al59 2.56, Al43 2.56, Al41 2.59, Ru53 2.89, Ru35 2.96, Ru38 2.97, Ru49 3.07", "Al64": "Ru49 2.50, Ru51 2.55, Ru50 2.56, Ru33 2.57, Ru35 2.57, Ru56 2.61, Al41 2.92, Al62 2.94, Al58 3.02, Al48 3.12", "Ru65": "Ru52 2.34, Ru50 2.34, Al58 2.59, Al63 2.60", "Br66": "Ru56 2.58, Ru54 2.58, Al62 2.94"}, "bader_charges_e": {"Ru49": -1.95, "Ru51": -1.96, "Al64": 1.79, "Ru65": -0.75, "Br66": -0.47}, "moments_muB": {"cell": 4.87, "Ru49": 0.11, "Ru51": 0.11, "Al64": -0.02, "Ru65": 1.2, "Br66": -0.02}, "work_function_eV": 4.54, "d_band_centres_from_the_fermi_level_eV": {"Ru49": -1.21, "Ru51": -1.21, "Ru65": -1.57}, "cell's_moment_by_method_muB": {"r²SCAN+rVV10": 4.9, "rev-vdW-DF2": 0.0, "RPBE": 0.0}, "dipole_e_Å": 0.17}, {"state": "the path's start", "is": "a minimum", "energy_eV": 0.0, "lengths_Å": {"Ru65–Br66": 5.98, "Ru49–Br66": 4.82, "Ru51–Br66": 5.07, "Al64–Br66": 4.17}}, {"state": "saddle 1", "is": "a saddle", "energy_eV": 0.44, "lengths_Å": {"Ru65–Br66": 5.13, "Ru49–Br66": 3.7, "Ru51–Br66": 5.05, "Al64–Br66": 3.1}, "angles_deg": {"Ru49–Br66–Ru65": 91, "Ru51–Br66–Ru65": 55, "Al64–Br66–Ru65": 52}, "imaginary_wavenumber_per_cm": 42, "bonded_neighbours_Å": {"Ru49": "Al63 2.54, Al57 2.54, Al64 2.54, Al47 2.56, Al41 2.60, Al62 2.62, Ru55 2.88, Ru36 2.93, Ru33 2.98, Ru51 3.06", "Ru51": "Al57 2.51, Al64 2.53, Al58 2.54, Al43 2.57, Al59 2.59, Al41 2.59, Ru53 2.90, Ru38 2.96, Ru35 2.98, Ru49 3.06", "Al64": "Ru51 2.53, Ru35 2.54, Ru33 2.54, Ru49 2.54, Ru50 2.58, Ru56 2.64, Al41 2.88, Al58 2.98, Al62 3.00, Al48 3.10", "Ru65": "Ru52 2.33, Ru50 2.34, Al58 2.62, Al63 2.63", "Br66": "Al62 2.58, Ru56 2.59"}, "bader_charges_e": {"Ru49": -1.84, "Ru51": -1.95, "Al64": 1.86, "Ru65": -0.66, "Br66": -0.61}, "moments_muB": {"cell": 5.41, "Ru49": 0.16, "Ru51": 0.15, "Al64": -0.02, "Ru65": 1.28, "Br66": 0.0}, "work_function_eV": 4.52, "dipole_e_Å": 0.17, "other_bonds_since_the_reactants": "Ru54–Br66 parted"}, {"state": "intermediate 1", "is": "a minimum", "energy_eV": 0.36, "lengths_Å": {"Ru65–Br66": 4.99, "Ru49–Br66": 2.87, "Ru51–Br66": 4.25, "Al64–Br66": 2.61}, "other_bonds_since_the_reactants": "Ru54–Br66 parted"}, {"state": "saddle 2", "is": "a saddle", "energy_eV": 0.45, "lengths_Å": {"Ru65–Br66": 4.92, "Ru49–Br66": 2.6, "Ru51–Br66": 3.61, "Al64–Br66": 2.55}, "angles_deg": {"Ru49–Br66–Ru65": 112, "Ru51–Br66–Ru65": 67, "Al64–Br66–Ru65": 55}, "imaginary_wavenumber_per_cm": 41, "bonded_neighbours_Å": {"Ru49": "Al63 2.53, Al57 2.57, Al64 2.57, Al41 2.60, Al47 2.61, Al62 2.65, Br66 2.60, Ru55 2.95, Ru36 2.99, Ru33 2.99, Ru51 3.01", "Ru51": "Al57 2.53, Al58 2.57, Al43 2.57, Al59 2.57, Al41 2.59, Al64 2.60, Ru53 2.91, Ru38 2.95, Ru35 2.98, Ru49 3.01", "Al64": "Ru35 2.53, Ru50 2.55, Ru33 2.56, Ru49 2.57, Ru56 2.60, Ru51 2.60, Br66 2.55, Al41 2.95, Al58 2.96, Al62 2.98, Al48 3.04", "Ru65": "Ru50 2.34, Ru52 2.34, Al63 2.67, Al58 2.68", "Br66": "Al64 2.55, Ru49 2.60"}, "bader_charges_e": {"Ru49": -1.62, "Ru51": -1.83, "Al64": 2.01, "Ru65": -0.58, "Br66": -0.62}, "moments_muB": {"cell": 6.11, "Ru49": 0.19, "Ru51": 0.34, "Al64": -0.01, "Ru65": 1.43, "Br66": 0.01}, "work_function_eV": 4.54, "dipole_e_Å": 0.16, "other_bonds_since_the_reactants": "Ru54–Br66 and Ru56–Br66 parted"}, {"state": "intermediate 2", "is": "a minimum", "energy_eV": 0.1, "lengths_Å": {"Ru65–Br66": 4.71, "Ru49–Br66": 2.61, "Ru51–Br66": 2.59, "Al64–Br66": 2.67}, "bonded_neighbours_Å": {"Ru49": "Al63 2.54, Al64 2.58, Al57 2.60, Al62 2.62, Al41 2.62, Al47 2.64, Br66 2.61, Ru55 2.88, Ru36 3.02, Ru33 3.03, Ru51 3.04", "Ru51": "Al57 2.54, Al58 2.57, Al59 2.57, Al41 2.63, Al43 2.64, Al64 2.65, Br66 2.59, Ru53 2.88, Ru38 3.00, Ru49 3.04, Ru35 3.04", "Al64": "Ru35 2.52, Ru33 2.54, Ru50 2.55, Ru56 2.55, Ru49 2.58, Ru51 2.65, Br66 2.67, Al41 2.92, Al62 2.93, Al58 2.99, Al48 3.01", "Ru65": "Ru50 2.34, Ru52 2.35, Al58 2.65, Al63 2.68", "Br66": "Ru51 2.59, Ru49 2.61, Al64 2.67"}, "bader_charges_e": {"Ru49": -1.64, "Ru51": -1.64, "Al64": 1.98, "Ru65": -0.59, "Br66": -0.53}, "moments_muB": {"cell": 5.88, "Ru49": 0.2, "Ru51": 0.2, "Al64": -0.01, "Ru65": 1.5, "Br66": 0.02}, "work_function_eV": 4.5, "dipole_e_Å": 0.19, "other_bonds_since_the_reactants": "Ru54–Br66, Ru56–Br66 and Al62–Br66 parted"}, {"state": "saddle 3", "is": "a saddle", "energy_eV": 0.38, "lengths_Å": {"Ru65–Br66": 3.4, "Ru49–Br66": 3.69, "Ru51–Br66": 2.61, "Al64–Br66": 2.65}, "angles_deg": {"Ru49–Br66–Ru65": 123, "Ru51–Br66–Ru65": 98, "Al64–Br66–Ru65": 79}, "imaginary_wavenumber_per_cm": 34, "bonded_neighbours_Å": {"Ru49": "Al63 2.55, Al64 2.55, Al47 2.56, Al57 2.58, Al41 2.59, Al62 2.61, Ru55 2.87, Ru33 2.95, Ru36 2.96, Ru51 3.05", "Ru51": "Al57 2.51, Al58 2.58, Al59 2.58, Al64 2.61, Al43 2.61, Al41 2.61, Br66 2.61, Ru53 2.93, Ru38 2.99, Ru35 3.00, Ru49 3.05", "Al64": "Ru49 2.55, Ru56 2.56, Ru35 2.56, Ru33 2.58, Ru50 2.59, Ru51 2.61, Br66 2.65, Al62 2.93, Al41 2.97, Al58 3.05, Al48 3.08", "Ru65": "Ru50 2.32, Ru52 2.37, Al58 2.55, Al63 2.78", "Br66": "Ru51 2.61, Al64 2.65"}, "bader_charges_e": {"Ru49": -1.82, "Ru51": -1.65, "Al64": 1.94, "Ru65": -0.53, "Br66": -0.6}, "moments_muB": {"cell": 6.22, "Ru49": 0.37, "Ru51": 0.2, "Al64": -0.01, "Ru65": 1.41, "Br66": 0.02}, "work_function_eV": 4.62, "dipole_e_Å": 0.12, "other_bonds_since_the_reactants": "Ru54–Br66, Ru56–Br66 and Al62–Br66 parted"}, {"state": "the path's end", "is": "a minimum", "energy_eV": 0.2, "lengths_Å": {"Ru65–Br66": 2.53, "Ru49–Br66": 4.57, "Ru51–Br66": 2.81, "Al64–Br66": 3.36}, "bonded_neighbours_Å": {"Ru49": "Al64 2.54, Al47 2.56, Al63 2.57, Al57 2.58, Al41 2.59, Al62 2.59, Ru55 2.87, Ru33 2.96, Ru36 2.96, Ru51 3.06", "Ru51": "Al58 2.53, Al57 2.54, Al59 2.58, Al64 2.60, Al43 2.62, Al41 2.64, Br66 2.81, Ru53 2.96, Ru38 3.01, Ru35 3.05, Ru49 3.06", "Al64": "Ru35 2.54, Ru49 2.54, Ru33 2.55, Ru56 2.57, Ru50 2.60, Ru51 2.60, Al41 2.91, Al62 2.95, Al48 3.04, Al58 3.06", "Ru65": "Ru50 2.30, Ru52 2.45, Al58 2.42, Al63 3.15, Br66 2.53", "Br66": "Ru65 2.53, Ru51 2.81, Al58 2.86"}, "bader_charges_e": {"Ru49": -1.84, "Ru51": -1.69, "Al64": 1.81, "Ru65": -0.31, "Br66": -0.47}, "moments_muB": {"cell": 2.48, "Ru49": 0.29, "Ru51": 0.19, "Al64": 0.0, "Ru65": -0.92, "Br66": -0.03}, "work_function_eV": 4.72, "dipole_e_Å": 0.06, "other_bonds_since_the_reactants": "Al58–Br66 formed, and Ru54–Br66, Ru56–Br66, Al62–Br66 and Al63–Ru65 parted"}, {"state": "the surface after the step", "is": "a minimum", "bonded_neighbours_Å": {"Ru49": "Al47 2.58, Al41 2.58, Al63 2.58, Al62 2.58, Al57 2.58, Al64 2.58, Ru36 2.97, Ru33 2.97, Ru55 2.97, Ru51 2.98", "Ru51": "Al41 2.57, Al43 2.58, Al58 2.58, Al59 2.58, Al57 2.58, Al64 2.58, Ru38 2.97, Ru35 2.97, Ru49 2.98, Ru53 2.98", "Al64": "Ru33 2.56, Ru35 2.57, Ru50 2.58, Ru56 2.58, Ru51 2.58, Ru49 2.58, Al48 2.97, Al41 2.97, Al62 2.98, Al58 2.98"}, "bader_charges_e": {"Ru49": -1.82, "Ru51": -1.83, "Al64": 1.72}, "moments_muB": {"cell": 0.0, "Ru49": -0.3, "Ru51": -0.3, "Al64": 0.01}, "work_function_eV": 4.83, "cell's_moment_by_method_muB": {"r²SCAN+rVV10": 0.0, "rev-vdW-DF2": 0.0, "RPBE": 0.0}, "dipole_e_Å": 0.0}, {"state": "the leaving gas", "is": "a molecule of RuBr", "lengths_Å": {"Ru65–Br66": 2.34}, "bonded_neighbours_Å": {"Ru65": "Br66 2.34", "Br66": "Ru65 2.34"}, "bader_charges_e": {"Ru65": 0.43, "Br66": -0.43}, "moments_muB": {"molecule": 3.0, "Ru65": 2.81, "Br66": 0.19}, "homo_lumo_gap_eV": {"r²SCAN+rVV10": 1.29}}]}, "structures": {"about": "Positions in Å of the reacting groups and the atoms that hold them, with the vacuum along +z. The minima and saddles are r²SCAN+rVV10's. The slab is periodic in its plane, so two bonded atoms may be printed a cell apart.", "the path's start": "Ru49 -3.03 12.63 12.29; Ru50 -0.22 8.42 12.28; Ru51 0.04 12.63 12.29; Ru52 3.20 8.42 12.28; Ru54 5.90 8.41 12.40; Ru56 -2.92 8.41 12.39; Al58 1.49 10.52 12.36; Al62 -4.47 10.51 12.25; Al63 1.49 6.32 12.35; Al64 -1.53 10.62 12.31; Ru65 1.49 8.43 13.88; Br66 -4.46 8.57 14.45", "saddle 1": "Ru49 -3.03 12.66 12.29; Ru50 -0.16 8.43 12.27; Ru51 0.03 12.64 12.30; Ru52 3.12 8.43 12.26; Ru54 5.86 8.41 12.31; Ru56 -2.90 8.40 12.34; Al58 1.48 10.56 12.38; Al62 -4.50 10.50 12.27; Al63 1.48 6.33 12.37; Al64 -1.50 10.63 12.27; Ru65 1.49 8.45 13.93; Br66 -3.45 9.72 14.50", "saddle 2": "Ru49 -2.98 12.64 12.34; Ru50 -0.12 8.40 12.26; Ru51 0.03 12.66 12.30; Ru52 3.06 8.42 12.27; Ru54 5.90 8.43 12.29; Ru56 -2.90 8.37 12.29; Al58 1.48 10.55 12.39; Al62 -4.47 10.45 12.26; Al63 1.49 6.26 12.37; Al64 -1.49 10.55 12.28; Ru65 1.47 8.39 13.98; Br66 -2.46 11.30 14.52", "saddle 3": "Ru49 -3.03 12.62 12.29; Ru50 -0.13 8.38 12.24; Ru51 0.02 12.66 12.36; Ru52 3.09 8.41 12.28; Ru54 5.89 8.42 12.30; Ru56 -2.91 8.40 12.29; Al58 1.52 10.56 12.31; Al62 -4.46 10.44 12.30; Al63 1.50 6.32 12.40; Al64 -1.53 10.56 12.33; Ru65 1.42 8.62 13.96; Br66 -0.43 11.39 14.59", "the path's end": "Ru49 -3.03 12.62 12.29; Ru50 -0.07 8.41 12.28; Ru51 0.03 12.66 12.39; Ru52 3.03 8.42 12.33; Ru54 5.89 8.42 12.30; Ru56 -2.92 8.42 12.29; Al58 1.53 10.64 12.19; Al62 -4.46 10.46 12.30; Al63 1.50 6.34 12.37; Al64 -1.52 10.57 12.27; Ru65 1.34 9.04 13.99; Br66 0.57 11.31 14.79"}, "notes_on_the_results": {"doubts": ["In r²SCAN+rVV10 this slab is slightly lower with weak magnetic moments, which may be an artefact of the functional.", "The program warned of the electronic state or energy of the path's end (changed spin)."]}, "run_times": ["search for an adatom's site with the learned potential PET-MAD and D3(BJ), 2 runs (66 atoms): 166 to 299 s each on 16 vCPUs (AMD EPYC, Intel Xeon).", "r²SCAN+rVV10 relaxation, with the learned potential PET-MAD choosing the steps, 13 runs (64 to 66 atoms): 235 to 1,834 s each on 16 vCPUs (AMD EPYC, AMD EPYC 9755, Intel Xeon).", "r²SCAN+rVV10 single point, with a search for lower electronic states, 21 runs (64 to 66 atoms): 246 to 2,362 s each on 16 vCPUs (AMD EPYC, AMD EPYC 9755, Intel Xeon, Intel Xeon 6975P-C).", "r²SCAN+rVV10 relaxations of a molecule in the DFT code, from several shapes and spins (2 atoms): 791 s on 8 vCPUs (AMD EPYC).", "search for the step's paths with the learned potential PET-MAD and D3(BJ) (66 atoms): 164 s on 16 vCPUs (Intel Xeon).", "starts for a second search with the learned potential PET-MAD and D3(BJ) (66 atoms): 144 s on 8 vCPUs (AMD EPYC).", "searches for saddles and their ends with a learned potential, and not DFT, 6 runs (66 atoms): 12 to 102 s each on one shared H100.", "single points on a second search's paths with the learned potential PET-MAD and D3(BJ) (66 atoms): 20 s on 4 vCPUs (Intel Xeon).", "r²SCAN+rVV10 search for saddles and their ends in the DFT code, with the learned potential PET-MAD choosing the steps, 2 runs (66 atoms): 6,260 to 9,439 s each on 16 vCPUs (AMD EPYC, AMD EPYC 9755).", "r²SCAN+rVV10 relaxation of a molecule in the DFT code, with the learned potential PET-MAD choosing the steps, 2 runs (2 atoms): 52 to 103 s each on 8 vCPUs (AMD EPYC).", "r²SCAN+rVV10 single point of a molecule in the DFT code, with a search for lower electronic states, 2 runs (2 atoms): 39 to 40 s each on 8 vCPUs (AMD EPYC).", "rev-vdW-DF2 single point of a molecule in the DFT code, with a search for lower electronic states (2 atoms): 40 s on 8 vCPUs (AMD EPYC).", "RPBE single point of a molecule in the DFT code, with a search for lower electronic states (2 atoms): 33 s on 8 vCPUs (AMD EPYC).", "rev-vdW-DF2 single point, with a search for lower electronic states, 3 runs (66 atoms): 253 to 416 s each on 16 vCPUs (AMD EPYC 9755).", "RPBE single point, with a search for lower electronic states, 3 runs (66 atoms): 299 to 391 s each on 16 vCPUs (AMD EPYC 9755, Intel Xeon Platinum 8259CL).", "rev-vdW-DF2 single points on 3 structures in the DFT code, with a search for lower electronic states (66 atoms): 1,044 s on 16 vCPUs (Intel Xeon).", "RPBE single points on 3 structures in the DFT code, with a search for lower electronic states (66 atoms): 521 s on 16 vCPUs (Intel Xeon).", "r²SCAN+rVV10 force constants by finite differences in the DFT code, 7 runs (64 to 66 atoms): 2,030 to 4,168 s each on 16 vCPUs (AMD EPYC 9755, Intel Xeon, Intel Xeon 6975P-C).", "r²SCAN+rVV10 force constants by finite differences in the DFT code (2 atoms): 180 s on 8 vCPUs (AMD EPYC).", "relaxations with a learned potential, and not DFT (66 atoms): 1 s on one shared H100.", "r²SCAN+rVV10 rough relaxation of a proposed saddle across its mode in the DFT code, with the learned potential PET-MAD choosing the steps, 7 runs (66 atoms): 483 to 578 s each on 16 vCPUs (AMD EPYC 9755).", "r²SCAN+rVV10 rough relaxation of a proposed minimum in the DFT code, with the learned potential PET-MAD choosing the steps, 4 runs (66 atoms): 465 to 546 s each on 16 vCPUs (AMD EPYC 9755).", "rev-vdW-DF2 single points on 4 structures in the DFT code, with a search for lower electronic states (66 atoms): 1,153 s on 16 vCPUs (AMD EPYC 9755).", "RPBE single points on 4 structures in the DFT code, with a search for lower electronic states (66 atoms): 1,427 s on 16 vCPUs (AMD EPYC 9755)."]}